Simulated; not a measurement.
{"formula": "C13H19N3O5", "space_group": "P2_1", "property": "band gap", "method": {"name": "HSE06, without phonons or spin–orbit coupling, but for the values that name the coupling", "program": "dft", "known_error": "In our tests on crystals of molecules or rare-gas atoms, HSE06's gap was 2 to 4.6 eV narrower than our G₀W₀'s and 3.8 narrower than one measured band gap, though 0.3 above one edge of absorption."}, "notes": ["HSE06's band edges were sought on its k-mesh, at points where the ground state's bands lie at or near their edges, and where its own levels pointed to a narrower gap. So a place that symmetry doesn't fix is usually taken from those bands, and is only rough.", "Coordinates of k are in the reciprocal axes of the conventional cell."], "values": {"band_gap_eV": 4.17, "gap_type": "indirect, but nearly direct", "valence_top_at": "zone-boundary point k = (0, 0, 0.5)", "conduction_bottom_at": "near k = (0.21, 0, 0.21)", "least_direct_gap_eV": 4.2, "least_direct_gap_at": "near k = (0.07, 0, 0.07)", "band_gap_with_spin_orbit_eV": 4.17}, "structure": {"cell": {"a": 5.677, "b": 7.917, "c": 14.778, "beta": 94.55}, "sites": [["C", "2a", -0.0014, -0.0058, 0.1445], ["C", "2a", -0.0064, 0.0125, 0.0511], ["C", "2a", 0.0042, 0.9003, 0.7554], ["C", "2a", 0.0827, 0.0172, 0.8351], ["C", "2a", 0.1654, 0.5, 0.3113], ["C", "2a", 0.1858, 0.9107, 0.1939], ["C", "2a", 0.1783, 0.9433, 1.0053], ["C", "2a", 0.1999, 0.7068, 0.6568], ["C", "2a", 0.2298, 0.9369, 0.9118], ["C", "2a", 0.3718, 0.8422, 0.1508], ["C", "2a", 0.3646, 0.858, 0.0567], ["C", "2a", 0.4339, 0.6654, 0.6189], ["C", "2a", 0.439, 0.8491, 0.9103], ["H", "2a", 0.0772, 0.5696, 0.1395], ["H", "2a", 0.0924, 0.2922, 0.2202], ["H", "2a", 0.0923, 0.9543, 0.5439], ["H", "2a", 0.1522, 0.5778, -0.0143], ["H", "2a", 0.1457, 0.5446, 0.82], ["H", "2a", 0.0849, 0.968, 0.4404], ["H", "2a", 0.1812, 0.8971, 0.2667], ["H", "2a", 0.1745, 0.1252, 0.8072], ["H", "2a", 0.178, 0.1848, 0.6198], ["H", "2a", 0.2885, 0.5961, 0.4888], ["H", "2a", 0.3377, 0.4334, 0.5644], ["H", "2a", 0.3624, 0.9069, 0.7199], ["H", "2a", 0.3354, 0.232, 0.9878], ["H", "2a", 0.4487, 0.1702, 0.6486], ["H", "2a", 0.4482, 0.1056, 0.3285], ["H", "2a", 0.4589, 0.3169, 0.1458], ["H", "2a", 0.5139, 0.7761, 0.189], ["H", "2a", 0.4368, 0.0191, 0.4823], ["H", "2a", 0.4802, 0.28, 0.4024], ["O", "2a", 0.0193, 0.6226, 0.6383], ["O", "2a", 0.0879, 0.56, 0.3822], ["O", "2a", 0.1705, 0.9111, 0.4919], ["O", "2a", 0.3285, 0.2433, 0.6172], ["O", "2a", 0.372, 0.5206, 0.2889], ["N", "2a", 0.209, 0.8388, 0.7131], ["N", "2a", 0.3997, 0.5488, 0.5416], ["N", "2a", 0.4826, 0.3009, 0.0035]], "relaxed_in": "r²SCAN+rVV10", "starting_structure": "a measured one from the Crystallography Open Database"}, "ground_state": {"method": "r²SCAN+rVV10", "program": "dft", "energy_above_hull_meV_per_atom": 123, "band_gap_eV": 3.44, "magnetic_order": "none"}, "notes_on_the_results": {"notes": ["At their nearest, the two edges' k-points lie 0.26 Å⁻¹ apart.", "Spin–orbit coupling doesn't change the gap in r²SCAN on this structure, and so is taken not to change HSE06's.", "The remaining notes are on the crystal's structure and ground state.", "Its volume ends 7% smaller than in the measured structure from which it began. The calculation leaves out thermal and zero-point expansion."]}, "run_times": {"this_property": ["HSE06 single point with band energies (80 atoms, 18 k-points, bands at 8 k-points): 69 s on 32 vCPUs (Intel Xeon).", "r²SCAN single point, 2 runs (80 atoms): 10 s (16 k-points) and 35 s (60 k-points) on 16 vCPUs.", "r²SCAN single point with band energies, 2 runs (80 atoms, 16 k-points): 23 s (bands at 33 k-points) and 79 s (bands at 67 k-points) on 16 vCPUs.", "r²SCAN+SOC single point with band energies (80 atoms, 16 k-points, with a search for the band edges over many further k-points): 3.4 min on 16 vCPUs (AMD EPYC).", "Together these used 2.2 vCPU-hours.", "Of these, the runs added for a study of the band edges with spin–orbit coupling (methods run: r²SCAN, r²SCAN+SOC) used 93 vCPU-minutes.", "A calculation may also rest on runs that weren't added for it."]}}